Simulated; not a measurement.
{"formula": "K3Na3MnBr8", "space_group": "R-3m", "property": "relaxed structure and formation energy", "method": {"name": "r²SCAN+U+rVV10 (U = 1.7 eV on Mn)", "program": "dft", "known_error": "On oxides and halides with a U in our tests, it missed measured formation enthalpies by 0.03 eV per atom and volumes by 2% on average. Its competing phases and elements may have used any of our builds. Put on one zero, their energies agreed within 0.13 meV per atom in nine of ten, but about one magnetic run in fifty ended in another state."}, "notes": ["A learned potential took the relaxation's first steps, and DFT finished it. No distortion of lower symmetry was looked for, except any that an order of spins or orbitals brings, so the crystal may be unstable against one.", "The hull is built from a list of measured and predicted phases of these elements, in the same method. Most of those were relaxed by a learned potential and then loosely by DFT, which in a few left the potential's cell as it was.", "The energies of the metals with a U, and of O₂, F₂ and Cl₂, each have a shift that is fitted to measured formation enthalpies.", "A label such as Br1 counts that element's sites, in the structure's order.", "The formation energy is relative to bcc K, bcc Na, Mn's fitted energy and solid Br₂.", "Our list of phases has no other structure of this formula, so none was compared.", "Its gap is called direct or indirect in the zone of the magnetic cell, which is twice as large as the crystal's primitive cell and folds its bands.", "In our tests on five chlorides and bromides, the gap in r²SCAN with a U was up to 1.5 eV too narrow.", "r²SCAN+U+rVV10 can choose the wrong magnetic order, or give one to a crystal that really has none."], "caution": "Some of these results are doubtful; see the notes after them.", "values": {"formation_energy_eV_per_atom": -1.747, "energy_above_hull_meV_per_atom": 28, "band_gap_eV": 4.16, "gap_is_direct": true, "least_direct_gap_eV": 4.16, "density_g_per_cm3": 3.14, "volume_Å3_per_atom": 31.04, "magnetic_order": "antiferromagnetic", "kind_of_order_is_decided_in_this_method": false, "net_moment_μB_per_formula_unit": 0.0, "dimensions_of_bonding": 3, "is_polar": false, "nearest_neighbours_Å": {"Mn–Br": 2.74, "Na–Br": 2.96, "K–Br": 3.21}, "neighbours": {"K": "6 Br (2 at 3.21 and 4 at 3.22 Å) [KBr₆ octahedron, angles 75 to 105°]", "Na": "6 Br (2 at 2.96 and 4 at 2.98 Å) [NaBr₆ octahedron, angles 80 to 100°]", "Mn": "6 Br at 2.74 Å [MnBr₆ octahedron]", "Br1": "3 Na at 2.96 Å and 3 K at 3.21 Å", "Br2": "1 Mn at 2.74 Å, 2 Na at 2.98 Å and 2 K at 3.22 Å"}, "lowest_mixture_of_other_formulas": [{"formula": "K3NaMnBr6", "space_group": "R-3c", "share_of_atoms": 0.733, "formation_energy_eV_per_atom": -1.766, "structure_is_by_analogy": true}, {"formula": "NaBr", "space_group": "Fm-3m", "share_of_atoms": 0.267, "formation_energy_eV_per_atom": -1.8, "structure_is_from": "the Materials Project"}], "energy_above_that_mixture_meV_per_atom": 28}, "structure": {"cell": {"a": 8.502, "c": 22.311}, "sites": [["K", "9d", 0.5, 0, 0.5], ["Na", "9e", 0.5, 0, 0], ["Mn", "3a", 0, 0, 0], ["Br", "6c", 0, 0, 0.2594], ["Br", "18h", 0.1542, 0.8458, 0.0687]], "relaxed_in": "r²SCAN+U+rVV10 (U = 1.7 eV on Mn)", "before_relaxation": {"source": "a calculated one from the Alexandria database", "space_group": "R-3m", "cell": {"a": 8.725, "c": 22.67}, "sites": [["K", "9d", 0.5, 0, 0.5], ["Na", "9e", 0.5, 0, 0], ["Mn", "3a", 0, 0, 0], ["Br", "6c", 0, 0, 0.2594], ["Br", "18h", 0.1508, 0.8492, 0.0677]]}}, "notes_on_the_results": {"notes": ["Through its 6 Br, Na shares edges with 4 Na and 2 Mn. Through its 6 Br, Mn shares edges with 6 Na. That count leaves out K.", "The magnetic order is undecided, since the lowest states are too close to rank with confidence. The spins lie 8.5 Å or more apart and hardly couple, so they would be paramagnetic at all but the lowest temperatures.", "The gap depends on the order: in r²SCAN+U+rVV10 and on the same k-points, another state, with a net moment of 5.0 μB per formula unit, has a gap that is 0.16 eV narrower.", "Occupations of the d shells' natural orbitals, out of 1 for each spin, with U = 1.7 eV on Mn: Mn, majority 1.00 × 5 and minority 0.09 × 2, 0.02 × 3."]}, "run_times": {"relaxation_and_ground_state": ["The learned potential PET-OMat, first guess at the structure, which DFT may not use (15 atoms): 7 s on 4 vCPUs (Intel Xeon).", "r²SCAN+U+rVV10 single point, 4 runs (15 atoms, spin-polarised): from 8 s (36 k-points, light settings) to 21 s (25 k-points) on 4 vCPUs, summing to 52 s.", "r²SCAN+U+rVV10 single point, 5 runs (spin-polarised): from 8 s (15 atoms, 108 k-points) to 30 s (30 atoms, 54 k-points) on 16 vCPUs, summing to 70 s.", "r²SCAN+U+rVV10 relaxation (15 atoms, 25 k-points, spin-polarised, 5 steps): 6 s on 16 vCPUs (AMD EPYC).", "r²SCAN+U+rVV10 single point with band energies, 2 runs (30 atoms, 54 k-points, spin-polarised): 48 s (bands at 10 k-points) and 63 s (bands at 49 k-points) on 16 vCPUs.", "Together these used 54 vCPU-minutes."]}}